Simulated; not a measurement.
{"formula": "Hg2GeSe", "space_group": "Pmn2_1", "property": "optical response and colour of a metal", "method": {"name": "r²SCAN+rVV10", "program": "dft", "known_error": "In our tests on 21 metals, its reflectance near 633 nm missed the measured one by 4 percentage points in the median, but by 19 to 28 in copper, TiN and AuAl₂, and in an earlier test by 38 in VN."}, "notes": ["The spectrum is that of independent particles, without local fields or spin–orbit coupling. The free electrons' damping isn't calculated, but taken as 0.1 eV. The transitions between bands are smeared by 0.1 eV, and their lifetimes, which would smooth peaks and dips, are left out.", "A reflectance is a flat surface's at normal incidence, and the colour is that of its mirror reflection in daylight. They and ε are means over polarisations. The film is free-standing and has that mean ε, and the sunlight is AM1.5G. The sphere is far smaller than the wavelength, and a value for a range is a mean over photon energy.", "The lowest plasmon is taken as the first energy at which ε₁ rises through zero with an ε₂ under 2, or under 5 if that zero is sharp. The strongest peak of energy loss can lie far higher. Over 8 eV ε₁ often grazes zero, so the plasmon can be many eV wide, and another zero could have counted. Its energy hasn't been tested against measurement."], "caution": "The crystal's structure or ground state is in some doubt; see the notes after the results.", "values": {"unscreened_plasma_energy_of_free_electrons_eV": 3.98, "least_unscreened_plasma_energy_over_polarisations_eV": 3.05, "polarisation_of_plasmon_and_onset": "along c", "lowest_plasmon_eV": 13.14, "interband_onset_eV": null, "reflectance_percent": {"450 nm": 50, "550 nm": 54, "633 nm": 49, "650 nm": 49}, "permittivity_at_633_nm": {"ε1": 8.1, "ε2": 20}, "interband_ε2": {"0.5 eV": 15, "0.75 eV": 43, "1 eV": 34, "1.25 eV": 16, "1.5 eV": 15, "2 eV": 21, "3 eV": 15, "5 eV": 6.2}, "colour_CIELAB": {"L*": 78, "a*": -3, "b*": 2, "C*": 4}, "sunlight_absorbed_by_an_opaque_piece_percent": 46, "daylight_through_a_10_nm_film_percent": 21, "width_of_hyperbolic_range_eV": 0.0, "absorption_of_a_small_sphere_in_water_um2_per_um3": {"400 to 700 nm": 14, "700 to 1350 nm": 6.6}, "mean_interband_ε2_from_800_to_2500_nm": 26}, "structure": {"cell": {"a": 3.783, "b": 11.922, "c": 4.417}, "sites": [["Hg", "2a", 0, 0.108, -0.0014], ["Hg", "2a", 0, 0.8507, 0], ["Ge", "2a", 0, 0.6113, 0.9465], ["Se", "2a", 0, 0.3923, 1.0578]], "relaxed_in": "r²SCAN+rVV10", "starting_structure": "a calculated one from the Alexandria database"}, "ground_state": {"method": "r²SCAN+rVV10", "program": "dft", "energy_above_hull_meV_per_atom": 42, "magnetic_order": "none"}, "notes_on_the_results": {"notes": ["The free electrons' plasma energy is 3.98 eV (4.2 along a, 3.0 along b and 4.6 along c). The plasmon is given for light polarised along c, where the crystal conducts best. That polarisation's ε₁ first rises through zero at 1.34 eV, but with an ε₂ of 14 that is too damped to count as a plasmon. The lowest zero that is sharp, or has little loss, is the plasmon at 13.14 eV.", "Up to 8 eV, the mean ε₂ of the transitions between bands has local peaks of 45 at 0.8 eV and 23 at 2.2 eV. For light polarised along c, the ε₂ of the transitions between bands is already over 1 at 0.3 eV, the lowest energy that is looked at, so no onset is given. A clear window, in which it stays under 1 just above the plasmon, is looked for only where the plasmon lies under 5 eV.", "At 633 nm, depending on the polarisation, it reflects 47% along a, 51% along b and 50% along c, a contrast of 5 points by the unrounded values.", "Between 0.5 and 5 eV, a small sphere of it in water absorbs with its most prominent peak at 1.31 eV, where its cross-section for each volume is 8.8 μm² per μm³ and ε is −1.6 + 14i for the polarisation that absorbs most. By 5 eV that cross-section has risen further, to 86. The sphere's plasmon needs ε₁ near −3.5 and a small ε₂.", "From 2.19 eV to 3.02 eV, ε₁ is negative for one polarisation and positive for another, and that is the widest of several such stretches. But to count as hyperbolic it has to be larger in size than ε₂ in both, and no such range is 0.05 eV wide. Within that stretch it comes nearest at 2.48 eV, where ε is 2.8 + 17i along a, −4.9 + 23i along b and −1.3 + 15i along c.", "The remaining notes are on the crystal's structure and ground state.", "The crystal's relaxation moved far from the starting structure."]}, "run_times": {"this_property": ["r²SCAN+rVV10 single point with independent-particle optics (8 atoms, 300 k-points, 150-point k-mesh for the optics, 128 bands, k·p interpolation between the k-points): 4.4 min on 4 vCPUs (Intel Xeon)."]}}